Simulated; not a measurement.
{"formula": "Hf3PtAu2Zn3", "space_group": "P-62m", "property": "electric field gradients and quadrupole couplings", "method": {"name": "r²SCAN", "program": "dft", "known_error": "These runs use's own PAW data, which differ from the ground state's."}, "notes": ["The gradients are for atoms at rest. Vzz is the tensor's principal value of largest size. A coupling is the size of eQVzz/h, for the isotope's tabulated quadrupole moment Q (Stone, IAEA, INDC(NDS)-0833, 2021).", "Spin–orbit coupling is left out, which can move the gradients at and beside Hf, Pt and Au. In our tests it moved some heavy elements' by next to nothing, and Bi's in Bi₂Se₃ by over half.", "We haven't compared a gradient at Pt with measurement, so the known error doesn't cover it."], "caution": "Some of these results are doubtful; see the notes after them.", "structure": {"cell": {"a": 7.099, "c": 3.63}, "sites": [["Hf", "3f", 0.3918, 0, 0], ["Pt", "1a", 0, 0, 0], ["Au", "2d", "1/3", "2/3", 0.5], ["Zn", "3g", 0.7379, 0, 0.5]], "relaxed_in": "r²SCAN", "starting_structure": "a calculated one from the Open Quantum Materials Database"}, "values": {"sites": {"Hf": {"Vzz_1e21_V_per_m2": -5.64, "asymmetry": 0.87, "isotope": "177Hf", "quadrupole_coupling_size_MHz": 459, "highest_NQR_line_MHz": 90.5}, "Pt": {"Vzz_1e21_V_per_m2": 13.7, "asymmetry": 0.0}, "Au": {"Vzz_1e21_V_per_m2": 25.1, "asymmetry": 0.0, "Vzz_axis": "along c", "isotope": "197Au", "quadrupole_coupling_size_MHz": 332, "highest_NQR_line_MHz": 166}, "Zn": {"Vzz_1e21_V_per_m2": -0.88, "asymmetry": 0.16, "isotope": "67Zn", "quadrupole_coupling_size_MHz": 2.6, "highest_NQR_line_MHz": 0.777}}}, "ground_state": {"method": "r²SCAN", "program": "dft", "energy_above_hull_meV_per_atom": 40, "magnetic_order": "none"}, "notes_on_the_results": {"notes": ["By Löwdin's projections in the DFT code, Au's d orbitals hold 9.47 electrons, and dxy + dx²−y² − (dxz + dyz)/2 − dz² is +0.01, with z along the axis of Vzz. These counts move charge from anions to cations, so they compare only between sites with like neighbours, and to about 0.03 electron. A positive imbalance makes Vzz more positive, but uneven p orbitals, which aren't counted, often outweigh it.", "The gradient at Pt is what is left of large parts that cancel.", "The gradient at Au is less sure than the known error says. Those of linear gold(I) were 11 to 38% too small, and those of square-planar gold(III) up to 1.9 mm/s off, most of all where the measured one is near zero.", "At Hf, Pt and Zn, a coarser mesh of k-points may change the gradient by up to a quarter, or by 0.04 × 10²¹ V/m² where it is small.", "Where the asymmetry is near 1, Vzz's sign and axis say little."]}, "run_times": {"this_property": ["r²SCAN single point with electric field gradients (9 atoms, 3,312 k-points): 91 s on 4 vCPUs (Intel Xeon).", "r²SCAN single point with electric field gradients on a coarser k-mesh as a check (9 atoms, 1,458 k-points): 95 s on 4 vCPUs (Intel Xeon).", "r²SCAN single point (9 atoms, 686 k-points): 41 s on 4 vCPUs (AMD EPYC).", "Together these used 15 vCPU-minutes."]}}